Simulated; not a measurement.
{"formula": "ZnTiO3", "space_group": "R-3", "property": "phonon-limited carrier mobility", "of": {"carriers": "electrons"}, "method": {"name": "Iterated Boltzmann equation with all phonons and electron–phonon matrix elements in PBEsol at the structure given, dipoles and quadrupoles included, on bands that our own script fitted to HSE06's, without spin–orbit coupling", "program": "ABINIT 10.8.3, and our DFT code for HSE06's bands", "known_error": "It leaves out defects and polarons, and in our tests on oxides of early transition metals, for KTaO₃'s and anatase's electrons, it gave five and eight times the measured mobilities."}, "notes": ["The conductivity mass is the harmonic mean over three axes.", "Values without an axis are means over directions.", "The acoustic phonons' share is that of the resistivity's mean over directions, on the coarser mesh of wavevectors.", "The remaining notes are on the crystal's structure and ground state.", "In a wide-gap oxide of Ti, V, Nb, Ta, Mo or W, the gap in r²SCAN is typically 0 to 15% below the measured edge of absorption, by our tests."], "caution": "Some of these results are doubtful; see the notes after them.", "structure": {"cell": {"a": 5.071, "c": 13.872}, "sites": [["Zn", "6c", 0, 0, 0.1393], ["Ti", "6c", 0, 0, 0.3541], ["O", "18f", 0.0164, 0.3702, 0.9209]], "relaxed_in": "r²SCAN", "starting_structure": "a calculated one from the Materials Project"}, "values": {"drift_mobility_300K_cm2_per_V_s": 3.2, "drift_mobility_by_axis_300K_cm2_per_V_s": {"a": 4.0, "c": 1.6}, "weighted_mobility_300K_cm2_per_V_s": 160, "diffusion_coefficient_300K_cm2_per_s": 0.083, "momentum_relaxation_time_300K_fs": 5.9, "acoustic_branches_share_of_resistance_to_nearest_5_percent": 5, "conductivity_mass_300K_in_electron_masses": 3.3, "conductivity_mass_by_axis_300K_in_electron_masses": {"a": 2.6, "c": 6.5}, "density_of_states_mass_of_all_valleys_300K_in_electron_masses": 13, "effective_density_of_states_300K_1e19_per_cm3": 120, "modelled_seebeck_coefficient_at_1e18_per_cm3_300K_microvolt_per_K": -750, "modelled_highest_power_factor_300K_microwatt_per_cm_K2": 12, "electronic_permittivity": 4.9, "static_permittivity": 25.9, "highest_phonon_energy_meV": 98}, "ground_state": {"method": "r²SCAN", "program": "our DFT code", "energy_above_hull_meV_per_atom": 9, "magnetic_order": "none"}, "notes_on_the_results": {"notes": ["At their thermal speed the carriers would travel less than 0.5 nm between collisions, so transport in bands, which the calculation assumes, doesn't hold.", "The electrons lie in six valleys near k = (0.08, 0.4, 0.19) in the cell's reciprocal vectors. The valleys' places and number are PBEsol's.", "The permittivities are PBEsol's, with its gap widened by 1.66 eV, as much as HSE06 widens it between PBEsol's edges. 1/ε∞ − 1/ε₀, together with the polar phonons' energy, sets how strongly those of long wavelength scatter. At shorter wavelengths the scattering keeps more of PBEsol's own screening.", "The Seebeck coefficient and the power factor are from a model with these carriers alone, in which the conductivity is a power of the energy, fitted to the Boltzmann equation's solution. The power factor is the highest within the doping that the model covers, at about 8 × 10²⁰ per cm³. The model leaves out scattering by dopants, screening by their carriers, and phonon drag. In our tests on 19 samples of seven crystals, within the doping that it covers, it gave 0.3 to 1.4 times the measured Seebeck coefficients, and typically 0.8 times. It gave 1.2 to 6 times four measured power factors. Whether a crystal with so wide a gap can be doped that far isn't calculated. With a third as many wavevectors the power factor is 16% higher.", "With PBEsol's own bands (conductivity mass 3.5 mₑ) and electronic permittivity (5.8), the mobility would be about 0.84 times as high. With a third as many wavevectors for the carriers, the mobility is 4% higher. That is for the mean. The coarser mesh gives 4 in the basal plane and 1.9 along c.", "The electrons are so heavy that they may be trapped as polarons and hop. Their mobility would then be far lower than this.", "So large a static permittivity rests on soft harmonic phonons, in a functional that didn't relax the structure, and may be far off. Seven such crystals got 0.5 to 4.7 times their measured values, and typically 1.2 times.", "The remaining notes are on the crystal's structure and ground state.", "Only estimates put some other structures of this formula higher, so one may still be lower. They rest partly on a stored DFT result in our DFT code's r²SCAN, and partly on structures that a learned potential relaxed, and DFT didn't."]}, "run_times": {"this_property": ["ABINIT, PBEsol search for band valleys with its ground state (10 atoms): 13 min on 32 vCPUs (AMD EPYC).", "ABINIT, PBEsol DFPT electron–phonon coupling with its ground state and iterative Boltzmann mobilities (10 atoms, 3×3×3 q-mesh, k-meshes up to 12×12×12 near the band edge): 2.5 h on 60 vCPUs (Intel Xeon)."]}}